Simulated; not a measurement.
{"formula": "Ni2Rh3Pt3", "space_group": "Pmmm", "property": "plasma frequency and Fermi velocity", "method": {"name": "r²SCAN", "program": "The DFT code and BoltzTraP2 26.3.1", "known_error": "In our tests on 28 metals, its plasma frequencies missed the measured ones by 13% in the median and were mostly too high, most of all in the magnets Fe and FeSn, at 1.7 and 2.6 times the measured."}, "notes": ["BoltzTraP2 interpolated the bands from 5517 irreducible k-points. The sums over the Fermi surface are at 300 K, without spin–orbit coupling. The plasma frequency is Drude's, unscreened. All electrons are taken to have one mean free path λ, which isn't calculated. Correlations that make electrons heavier are left out.", "These are the figures of the magnetic order that is given, and can change much with that order.", "The remaining notes are on the crystal's structure and ground state.", "r²SCAN can give a metal moments that are too large, or that the real one lacks, and can choose the wrong order."], "structure": {"cell": {"a": 3.784, "b": 3.796, "c": 7.626}, "sites": [["Ni", "2q", 0, 0, 0.2457], ["Rh", "1b", 0.5, 0, 0], ["Rh", "1e", 0, 0.5, 0], ["Rh", "1g", 0, 0.5, 0.5], ["Pt", "1d", 0.5, 0, 0.5], ["Pt", "2t", 0.5, 0.5, 0.2475]], "relaxed_in": "r²SCAN", "starting_structure": "a calculated one from the Alexandria database"}, "values": {"plasma_frequency_eV": 6.09, "rms_fermi_velocity_1e5_m_per_s": 4.36, "resistivity_times_mean_free_path_1e-16_ohm_m2": 6.49, "lowest_plasma_frequency_eV": 6.02, "highest_plasma_frequency_eV": 6.22, "resistivity_times_mean_free_path_along_best_axis_1e-16_ohm_m2": 6.17, "resistivity_times_mean_free_path_along_worst_axis_1e-16_ohm_m2": 7.1, "spin_polarisation_of_current_percent": 11}, "ground_state": {"method": "r²SCAN", "program": "dft", "energy_above_hull_meV_per_atom": 26, "magnetic_order": "ferromagnetic"}, "notes_on_the_results": {"notes": ["The plasma frequency is 6.22 eV along b, 6.05 along a and 6.02 along c, with a root mean square of 6.09.", "The resistivity times λ is 6.17 × 10⁻¹⁶ Ω m² along b, 6.28 along a and 7.10 along c, with a harmonic mean of 6.49.", "The mean plasma frequency is 4.54 eV for the majority spin and 4.07 eV for the minority spin, which add in squares. In these sums the two spins have 0.34 and 0.69 states per eV and atom, with root-mean-square velocities of 5.66 and 3.55 × 10⁵ m/s. With one relaxation time, the current's spin polarisation is 11%, in favour of the majority spin."]}, "run_times": {"this_property": ["r²SCAN single point with band energies, 25 runs (8 atoms, 800 k-points, spin-polarised): from 19 s (bands at 304 k-points) to 43 s (bands at 320 k-points) on 16 vCPUs (AMD EPYC), summing to 11 min.", "BoltzTraP2, band interpolation and Boltzmann transport, 4 runs (8 atoms): from 13 s (20 bands, 125 irreducible k-points) to 51 s (22 bands, 2,047 irreducible k-points) on 4 vCPUs (AMD EPYC), summing to 1.7 min.", "BoltzTraP2, band interpolation and Boltzmann transport (8 atoms, 22 bands, 5,517 irreducible k-points): 2.0 min on 32 vCPUs (AMD EPYC).", "Together these used 4.1 vCPU-hours."]}}